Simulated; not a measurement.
{"formula": "BaAcFeO4", "space_group": "I4mm", "property": "refractive index and optical absorption", "method": {"name": "r²SCAN+U by independent particles, moved to HSE06's gap, without excitons, local fields, phonons or spin–orbit coupling", "program": "dft", "known_error": "We have no test on magnets, and in our tests on 54 other crystals with direct gaps over 1.2 eV, it missed the refractive index measured below the gap by 3% on average."}, "notes": ["In a magnet one shift for all transitions is crude, and those within an ion's own shell, which colour many such crystals, are missing.", "The onsets share the error of HSE06's gap. In our tests on 44 magnetic insulators of 3d metals, HSE06 missed the measured gap, mostly an edge of absorption, by 0.7 eV on average, and was usually too wide.", "The remaining notes are on the crystal's structure and ground state.", "In our tests on oxides, the gap in r²SCAN with a U missed measured ones by 0.5 eV on average, and was about as often too wide as too narrow.", "r²SCAN+U can choose the wrong magnetic order, or give one to a crystal that really has none."], "values": {"refractive_index_at_long_wavelengths": 2.12, "electronic_permittivity": 4.5, "refractive_index_at_589_nm": 2.19, "birefringence_at_long_wavelengths": 0.007, "birefringence_at_589_nm": 0.005, "abbe_number": 22, "onset_of_direct_absorption_at_1_per_μm_eV": 3.78, "onset_above_band_gap_eV": 0.12, "onset_of_direct_absorption_at_10_per_μm_eV": 3.94, "direct_absorption_at_589_nm_per_μm": 0, "efficiency_of_an_ideal_solar_cell_0.5_μm_thick_by_direct_absorption_percent": 0.4}, "structure": {"cell": {"a": 3.983, "c": 13.205}, "sites": [["Ba", "2a", 0, 0, 0], ["Fe", "2a", 0, 0, 0.3626], ["Ac", "2a", 0, 0, 0.7178], ["O", "2a", 0, 0, 0.196], ["O", "2a", 0, 0, 0.5208], ["O", "4b", 0, 0.5, 0.3486]], "relaxed_in": "r²SCAN+U (U = 2.5 eV on Fe)", "starting_structure": "a calculated one from the Alexandria database"}, "ground_state": {"method": "r²SCAN+U", "program": "dft", "energy_above_hull_meV_per_atom": 0, "magnetic_order": "antiferromagnetic"}, "notes_on_the_results": {"notes": ["Every transition is moved up by 0.93 eV, which makes the least direct gap 3.67 eV, as in HSE06. That is also its band gap, to within 0.02 eV.", "The transition across r²SCAN+U's least direct gap is weak: its Kane energy 2|p|²/m is 0.04 eV, as a mean over polarisations (0.00 across c and 0.13 along c). The first transition at that point whose mean Kane energy is 1 eV or more lies 1.23 eV higher.", "The polarisations' onsets lie close together: their spread, from where one reaches 1 per μm to where all do, is 0.02 eV.", "Up to 11 eV, the mean ε₂, smoothed by 0.1 eV, has peaks of 4.5 at 5.1 eV and 5.8 at 9.4 eV."]}, "run_times": {"this_property": ["HSE06 single point with band energies (14 atoms, 36 k-points, bands at 7 k-points, spin-polarised): 37 s on 32 vCPUs (Intel Xeon).", "r²SCAN+U single point with independent-particle optics, 2 runs (14 atoms, 200 k-points, spin-polarised): 30 s (1 k-point for the optics, 67 empty bands) and 11 min (89 empty bands, k·p interpolation between the k-points) on 16 vCPUs (Intel Xeon).", "Together these used 3.4 vCPU-hours."]}}